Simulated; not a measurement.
{"property": "core-level binding energies and their shifts (XPS)", "surface": "bare Ir(111)", "species": "CCTBA (dicobalt hexacarbonyl tert-butylacetylene), adsorbed whole. 6 of its C are each bonded to 1 Ir of the surface; 1 of its Co is bonded to 1 Ir of the surface; 1 of its Co is bonded to 2 Ir of the surface. Within the adsorbate 2 Co–C and 1 Co–Co bonds opened.", "structure_from": "r²SCAN+rVV10 in our DFT code relaxed it, after a search with a learned potential. It's the lowest structure found in which the adsorbate stays whole, but the search also met a lower product of a reaction. In that functional it lies at -6.00 eV from the clean slab and the free adsorbate.", "series": ["Core levels after adsorption of CCTBA on the close-packed faces of bare metals, changing the metal"], "slab": "The slab was cut from the bulk crystal, with 4 atomic layers. The lowest 2 are held at the bulk's places. Its pattern was then repeated in a wider cell. Here its cell has 100 Ir, 12 C, 2 Co, 6 O and 10 H in all, on 1.59 nm², which makes 0.63 of the added species per nm².", "definition": "A binding energy is the energy that takes one electron out of that atom's core shell, with the other electrons relaxed and the nuclei held, as in the main line of an X-ray photoelectron spectrum (XPS). It counts from the Fermi level. For a shift from a gas, the clean face's work function is added. A shift is this line less the other, so that a positive one is a higher binding energy. Its initial-state part is the change in the depth of the shell's Kohn–Sham level without a hole, and its final-state part is the rest, which is negative where the hole is better screened. Satellites, multiplets and vibrations are left out.", "method": "Plane-wave PAW DFT in VASP 6.6.1, in r²SCAN, RPBE and PBEsol, all on that one structure, with a cutoff of 450 eV, real-space projectors, Gaussian smearing of 0.15 eV, a shifted 3×3 mesh, and the Coulomb kernel cut off across the vacuum. The PAW files are Ir, C, Co, O and H. Each energy is the difference of two self-consistent total energies, with and without the hole (ΔSCF). The hole is spherical and has no spin, and the rest of the core is frozen. The runs have no spin. The electron goes to the Fermi level. Our own classical correction, for a charge and its mirror image with the calculated dipole, takes out the repulsion of the hole's periodic images. Charges are Bader's, from critic2, and count the hole's own. They're only a rough guide to a shift, since a hole makes its atom's basin swell, and the border between two atoms of one element moves easily. So a species' gain of Bader electrons overstates what the hole draws from the slab, most of all where its atom is bonded to the surface. A bond here is a distance within about 0.4 Å of the sum of two covalent radii.", "scale": "The calculation gives only differences, so each functional is made to match one measured line of each element, which no shift depends on: Co 2p3/2 at 778.06 eV from the Fermi level in CoTe₂ (as given by Shelke et al., 2025); C 1s at 290.84 eV in CH4 gas (as given by Wang and Chong, 2025); O 1s at 539.9 eV in H2O gas (as given by Ozaki et al., 2016); Ir 4f7/2 at 60.8 eV from the Fermi level in iridium (as given by the X-Ray Data Booklet).", "known_errors": "Our lab check was on faces of metals, clean and with atoms or small molecules. r²SCAN missed 19 measured shifts of the substrate's own top atoms by 0.07 eV on average, or 20% of their mean size (RPBE by 0.06 eV and PBEsol by 0.06 eV), and by 0.1 at most, and had the right sign in 15 of the 15 of 0.2 eV or more. It missed 34 binding energies by 0.20 eV on average, or 0.05% (RPBE by 0.26 eV and PBEsol by 0.27 eV), and by 0.7 at most. In a change of those from one species or surface to another it missed by 0.29 eV, or 23% of the changes' mean size. That met our own marks. It had no case like this one, with such a species on this sort of substrate, so these values' errors may be larger. A transition metal's own line in a compound is less sure: r²SCAN missed 6 measured shifts of Ti, Cr, Fe and Co between gases by 0.45 eV on average, or 18% (HSE06 by 0.30 eV). The scale of Co is set in a metallic crystal, and carries over to other materials less well. On such scales r²SCAN's binding energies of gases were off from measurements by -0.1 to +0.1 eV for Sn, -1.2 to -0.3 eV for Ti, -1.1 to -0.3 eV for Cr, +0.3 to +0.4 eV for Fe and +0.2 to +0.9 eV for Co (at most 0.3%), and no other element was tested. A distance between such a line and another element's has that error too, and shifts between like compounds should be surer. On the molecules by which we chose the PAW files, r²SCAN's shifts differed on average from those of all-electron PySCF, whose whole core relaxes, by 0.04 eV for Co (5%; 2 molecules; 0.17 eV in the final-state part alone), 0.05 eV for C (1%; 10 molecules; 0.03 eV in the final-state part alone) and 0.03 eV for O (2%; 8 molecules; 0.05 eV in the final-state part alone). No all-electron calculation has tested the frozen core of Ir. In tests on Al, Cu or Ru, a line moved by 0.02 eV on average and 0.07 at most with the holes twice as far apart, at the same coverage (6 holes, in PBEsol); by 0.01 eV on average and 0.02 at most with a finer k-mesh (6 holes, in PBEsol); by 0.04 eV on average and 0.14 at most with a cutoff of 600 eV and exact projectors (6 holes, in r²SCAN). At the top of a tall species the holes' distance moved one by 0.11 eV. No thicker slab of a metal was tested. No shift of a surface species from a free molecule was checked against measurements, and such a one also has the error of the face's vacuum level. The lines are for this coverage, and include the field of the species in the other cells. In three PBEsol tests outside metals, a quarter of the coverage moved a line by 0.14 to 0.37 eV, or 14 to 27% of the species' change to the vacuum level. A line also depends on its structure: bonds 0.02 Å shorter moved one molecule's Hf 4f by 0.22 eV.", "doubts_on_the_structure": ["It counts as whole, but has 2 Co–C and 1 Co–Co bonds stretched by over 18%, and so has gone part of the way to a reaction."], "not_calculated": "The lines of 1 further sort of atom in or beside the species.", "substrate": {"about": "Its own lines are of a hole in a supercell of 64 atoms of the bulk crystal, at the slab's calculated lattice. The scales' crystals have lattices of their own, so even a pure metal's line can differ a little from the one that sets its scale.", "binding_energy_eV": {"Ir 4f7/2": {"r²SCAN": 60.81, "RPBE": 60.81, "PBEsol": 60.81}}, "clean_face's_work_function_eV": {"r²SCAN": 5.56, "RPBE": 5.35, "PBEsol": 5.64}, "work_function_with_the_species_in_r²SCAN_eV": 5.52}, "lines": [{"line": "Co 2p3/2", "atom": "Co1", "which_is": "Co in CCTBA, bonded to 4 C, and to Ir of the surface", "atoms_like_it_with_itself": 1, "bond_lengths_ang": {"C": [1.74, 1.89, 1.99, 2.0], "surface Ir": [2.56]}, "height_over_the_clean_face's_outermost_heavy_atom_ang": 2.1, "binding_energy_eV": {"r²SCAN": 778.69, "RPBE": 778.76, "PBEsol": 778.78}, "shifts": [{"from": "free CCTBA's Co bonded to 5 C and Co", "eV": {"r²SCAN": -2.59, "RPBE": -2.6, "PBEsol": -2.41}, "initial-state_part_in_r²SCAN_eV": -0.33, "final-state_part_in_r²SCAN_eV": -2.26}], "in_r²SCAN": {"bader_charge_without_and_with_the_hole_e": [0.56, 0.4], "species'_gain_of_bader_electrons_with_the_hole": 0.96, "correction_for_the_hole's_images_already_included_eV": 0.0}}, {"line": "C 1s", "atom": "C2", "which_is": "C in CCTBA, bonded to O and Co, and to Ir of the surface", "atoms_like_it_with_itself": 4, "bond_lengths_ang": {"O": [1.18], "Co": [1.91], "surface Ir": [1.98]}, "height_over_the_clean_face's_outermost_heavy_atom_ang": 2.0, "binding_energy_eV": {"r²SCAN": 285.63, "RPBE": 285.55, "PBEsol": 285.76}, "shifts": [{"from": "free CCTBA's C bonded to O and Co (the mean of 6 such atoms, at 293.23 eV in r²SCAN, which lie from 293.15 to 293.38)", "eV": {"r²SCAN": -2.04, "RPBE": -1.99, "PBEsol": -1.84}, "initial-state_part_in_r²SCAN_eV": 0.6, "final-state_part_in_r²SCAN_eV": -2.64}], "in_r²SCAN": {"bader_charge_without_and_with_the_hole_e": [0.84, 0.16], "species'_gain_of_bader_electrons_with_the_hole": 1.04, "range_of_the_like_atoms'_initial-state_shifts_from_this_one_eV": [-0.12, 0.12], "correction_for_the_hole's_images_already_included_eV": 0.0}}, {"line": "O 1s", "atom": "O3", "which_is": "O in CCTBA, bonded to C", "atoms_like_it_with_itself": 4, "bond_lengths_ang": {"C": [1.18]}, "height_over_the_clean_face's_outermost_heavy_atom_ang": 2.8, "binding_energy_eV": {"r²SCAN": 530.94, "RPBE": 530.93, "PBEsol": 531.03}, "shifts": [{"from": "free CCTBA's O bonded to C", "eV": {"r²SCAN": -3.02, "RPBE": -3.03, "PBEsol": -2.87}, "initial-state_part_in_r²SCAN_eV": -0.45, "final-state_part_in_r²SCAN_eV": -2.57}], "in_r²SCAN": {"bader_charge_without_and_with_the_hole_e": [-1.14, -0.74], "species'_gain_of_bader_electrons_with_the_hole": 0.87, "range_of_the_like_atoms'_initial-state_shifts_from_this_one_eV": [-0.11, 0.11], "correction_for_the_hole's_images_already_included_eV": 0.0}}, {"line": "O 1s", "atom": "O4", "which_is": "O in CCTBA, bonded to C", "atoms_like_it_with_itself": 2, "bond_lengths_ang": {"C": [1.14]}, "height_over_the_clean_face's_outermost_heavy_atom_ang": 4.9, "doubt": "The hole draws much of an electron from the slab, although it lies over 4 Å above the surface. That state may be weak in a spectrum, whose main line would then lie higher.", "binding_energy_eV": {"r²SCAN": 532.32, "RPBE": 532.26, "PBEsol": 532.33}, "shifts": [{"from": "free CCTBA's O bonded to C", "eV": {"r²SCAN": -1.63, "RPBE": -1.7, "PBEsol": -1.57}, "initial-state_part_in_r²SCAN_eV": 0.33, "final-state_part_in_r²SCAN_eV": -1.96}], "in_r²SCAN": {"bader_charge_without_and_with_the_hole_e": [-1.12, -0.7], "species'_gain_of_bader_electrons_with_the_hole": 0.9, "range_of_the_like_atoms'_initial-state_shifts_from_this_one_eV": [0.0, 0.07], "correction_for_the_hole's_images_already_included_eV": -0.02}}, {"line": "Co 2p3/2", "atom": "Co5", "which_is": "Co in CCTBA, bonded to 4 C, and to 2 Ir of the surface", "atoms_like_it_with_itself": 1, "bond_lengths_ang": {"C": [1.74, 1.91, 1.98, 1.99], "surface Ir": [2.56, 2.56]}, "height_over_the_clean_face's_outermost_heavy_atom_ang": 2.2, "binding_energy_eV": {"r²SCAN": 778.83, "RPBE": 778.89, "PBEsol": 778.9}, "shifts": [{"from": "free CCTBA's Co bonded to 5 C and Co", "eV": {"r²SCAN": -2.5, "RPBE": -2.52, "PBEsol": -2.34}, "initial-state_part_in_r²SCAN_eV": -0.27, "final-state_part_in_r²SCAN_eV": -2.23}], "in_r²SCAN": {"bader_charge_without_and_with_the_hole_e": [0.55, 0.39], "species'_gain_of_bader_electrons_with_the_hole": 0.96, "correction_for_the_hole's_images_already_included_eV": 0.0}}, {"line": "C 1s", "atom": "C6", "which_is": "C in CCTBA, bonded to H, C and Co, and to Ir of the surface", "atoms_like_it_with_itself": 1, "bond_lengths_ang": {"H": [1.1], "C": [1.48], "Co": [2.0], "surface Ir": [2.04]}, "height_over_the_clean_face's_outermost_heavy_atom_ang": 2.1, "binding_energy_eV": {"r²SCAN": 283.41, "RPBE": 283.49, "PBEsol": 283.65}, "shifts": [{"from": "free CCTBA's C bonded to H, C and 2 Co", "eV": {"r²SCAN": -1.22, "RPBE": -1.25, "PBEsol": -1.08}, "initial-state_part_in_r²SCAN_eV": 1.17, "final-state_part_in_r²SCAN_eV": -2.39}], "in_r²SCAN": {"bader_charge_without_and_with_the_hole_e": [-0.29, -1.05], "species'_gain_of_bader_electrons_with_the_hole": 1.05, "correction_for_the_hole's_images_already_included_eV": 0.0}}, {"line": "C 1s", "atom": "C7", "which_is": "C in CCTBA, bonded to 2 C and Co, and to Ir of the surface", "atoms_like_it_with_itself": 1, "bond_lengths_ang": {"C": [1.48, 1.54], "Co": [1.99], "surface Ir": [2.11]}, "height_over_the_clean_face's_outermost_heavy_atom_ang": 2.2, "binding_energy_eV": {"r²SCAN": 283.63, "RPBE": 283.72, "PBEsol": 283.91}, "shifts": [{"from": "free CCTBA's C bonded to 2 C and 2 Co", "eV": {"r²SCAN": -1.14, "RPBE": -1.16, "PBEsol": -1.01}, "initial-state_part_in_r²SCAN_eV": 1.24, "final-state_part_in_r²SCAN_eV": -2.38}], "in_r²SCAN": {"bader_charge_without_and_with_the_hole_e": [-0.22, -0.98], "species'_gain_of_bader_electrons_with_the_hole": 1.05, "correction_for_the_hole's_images_already_included_eV": 0.0}}, {"line": "C 1s", "atom": "C8", "which_is": "C in CCTBA, bonded to O and Co", "atoms_like_it_with_itself": 2, "bond_lengths_ang": {"O": [1.14], "Co": [1.74]}, "height_over_the_clean_face's_outermost_heavy_atom_ang": 3.9, "binding_energy_eV": {"r²SCAN": 285.77, "RPBE": 285.58, "PBEsol": 285.8}, "shifts": [{"from": "free CCTBA's C bonded to O and Co (the mean of 6 such atoms, at 293.23 eV in r²SCAN, which lie from 293.15 to 293.38)", "eV": {"r²SCAN": -1.9, "RPBE": -1.96, "PBEsol": -1.8}, "initial-state_part_in_r²SCAN_eV": 0.33, "final-state_part_in_r²SCAN_eV": -2.23}], "in_r²SCAN": {"bader_charge_without_and_with_the_hole_e": [1.0, 0.37], "species'_gain_of_bader_electrons_with_the_hole": 0.95, "correction_for_the_hole's_images_already_included_eV": -0.01}}, {"line": "C 1s", "atom": "C9", "which_is": "C in CCTBA, bonded to 3 H and C", "atoms_like_it_with_itself": 3, "bond_lengths_ang": {"H": [1.09, 1.09, 1.1], "C": [1.53]}, "height_over_the_clean_face's_outermost_heavy_atom_ang": 3.2, "binding_energy_eV": {"r²SCAN": 283.43, "RPBE": 283.49, "PBEsol": 283.41}, "shifts": [{"from": "free CCTBA's C bonded to 3 H and C", "eV": {"r²SCAN": -1.48, "RPBE": -1.56, "PBEsol": -1.43}, "initial-state_part_in_r²SCAN_eV": 0.51, "final-state_part_in_r²SCAN_eV": -1.99}], "in_r²SCAN": {"bader_charge_without_and_with_the_hole_e": [-0.04, -1.09], "species'_gain_of_bader_electrons_with_the_hole": 0.61, "range_of_the_like_atoms'_initial-state_shifts_from_this_one_eV": [-0.03, 0.14], "correction_for_the_hole's_images_already_included_eV": -0.03}}, {"line": "Ir 4f7/2", "atom": "Ir10", "which_is": "surface Ir bonded to 9 Ir, and to C and Co of the species", "atoms_like_it_with_itself": 3, "bond_lengths_ang": {"Ir": "2.69 to 2.83", "species C": [2.04], "species Co": [2.56]}, "height_over_the_clean_face's_outermost_heavy_atom_ang": 0.1, "binding_energy_eV": {"r²SCAN": 60.7, "RPBE": 60.69, "PBEsol": 60.69}, "shifts": [{"from": "the substrate's own line", "eV": {"r²SCAN": -0.11, "RPBE": -0.12, "PBEsol": -0.12}, "initial-state_part_in_r²SCAN_eV": -0.27, "final-state_part_in_r²SCAN_eV": 0.16}], "in_r²SCAN": {"bader_charge_without_and_with_the_hole_e": [0.02, -0.14], "range_of_the_like_atoms'_initial-state_shifts_from_this_one_eV": [-0.09, 0.11], "correction_for_the_hole's_images_already_included_eV": 0.0}}, {"line": "Ir 4f7/2", "atom": "Ir11", "which_is": "surface Ir bonded to 9 Ir, and to C of the species", "atoms_like_it_with_itself": 3, "bond_lengths_ang": {"Ir": "2.67 to 2.84", "species C": [1.98]}, "height_over_the_clean_face's_outermost_heavy_atom_ang": 0.1, "binding_energy_eV": {"r²SCAN": 60.75, "RPBE": 60.74, "PBEsol": 60.74}, "shifts": [{"from": "the substrate's own line", "eV": {"r²SCAN": -0.06, "RPBE": -0.06, "PBEsol": -0.07}, "initial-state_part_in_r²SCAN_eV": -0.24, "final-state_part_in_r²SCAN_eV": 0.18}], "in_r²SCAN": {"bader_charge_without_and_with_the_hole_e": [0.0, -0.15], "correction_for_the_hole's_images_already_included_eV": 0.0}}], "agreement_of_the_functionals": {"shifts_whose_sign_they_agree_on": 10, "shifts_whose_sign_they_disagree_on": 0, "other_shifts_within_0.1_eV_of_zero_in_one_or_more": 1, "their_mean_span": "0.13 eV, or 8% of the shifts' mean size"}, "clean_face's_top_atoms'_binding_energies_in_r²SCAN_eV": ["Ir bonded to 9 Ir, 0.0 Å deep: 60.34", "Ir bonded to 12 Ir, 2.2 Å deep: 60.96"], "structure": {"about": "In Å, with z along the outward normal. The atoms with lines are numbered, and the rest of the species and the slab's nearest atoms follow.", "cell_ang": [[13.555, 0.0, 0.0], [-6.777, 11.739, 0.0], [0.0, 0.0, 22.0]], "atoms": ["Co1 0.00 0.00 0.00", "C2 4.52 -0.30 -0.12", "O3 4.83 0.55 0.64", "O4 4.89 -1.90 2.77", "Co5 4.13 -2.16 0.01", "C6 1.70 -1.05 -0.06", "C7 2.16 -2.45 0.08", "C8 -0.06 0.04 1.73", "C9 2.11 -4.79 1.09", "Ir10 1.41 -0.64 -2.04", "Ir11 -1.43 -0.68 -2.02", "C 1.55 -3.37 1.15", "C 0.03 -3.44 0.99", "C 1.81 -2.81 2.57", "C 4.50 -2.05 1.70", "C 5.64 -3.43 -0.08", "O 6.20 -4.06 0.74", "C -1.75 -0.70 -0.06", "O -2.58 -0.99 0.72", "O -0.16 0.09 2.87", "C 0.04 1.99 -0.01", "O 0.07 2.77 0.86", "H 1.77 -5.36 1.96", "H 3.20 -4.80 1.07", "H 1.75 -5.33 0.20", "H -0.27 -3.70 -0.04", "H -0.38 -4.25 1.62", "H -0.46 -2.51 1.27", "H 2.76 -3.15 2.96", "H 1.78 -1.73 2.60", "H 1.03 -3.18 3.24", "H 2.26 -0.32 0.54", "Ir 5.48 -3.04 -1.98", "Ir 0.01 1.77 -1.95", "Ir 4.12 -0.56 -2.04", "Ir 2.64 -3.03 -1.89", "Ir -0.03 -3.04 -2.16", "Ir 1.35 -5.36 -2.15", "Ir -4.09 -0.64 -2.17", "Ir -2.74 -3.02 -2.17", "Ir 2.71 0.12 -4.28", "Ir 1.36 -2.20 -4.29", "Ir -2.69 0.14 -4.31", "Ir -1.35 -2.19 -4.30", "Ir -2.74 1.73 -2.16", "Ir 2.74 1.75 -2.16", "Ir 0.01 0.14 -4.29", "Ir -1.37 -5.36 -2.16", "Ir 5.45 1.76 -2.17", "Ir 6.80 -5.37 -2.17", "Ir -6.73 -0.62 -2.17", "Ir 4.06 -5.37 -2.16", "Ir 8.15 -7.66 -2.16", "Ir 5.41 -7.66 -2.16", "Ir -5.40 -3.00 -2.16", "Ir -4.07 4.05 -2.15"]}, "run_times": ["the ground state of a slab in VASP, in PBEsol and then RPBE and then r²SCAN (130 atoms): 9,773 s on 16 vCPUs (AMD EPYC).", "a core hole of a slab in VASP, in PBEsol and then RPBE and then r²SCAN, 11 runs (130 atoms): 5,310 to 11,779 s each on 16 vCPUs (AMD EPYC, Intel Xeon)."]}